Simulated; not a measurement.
{"formula": "K6Cd2O5", "space_group": "Cm", "property": "relaxed structure and formation energy", "method": {"name": "r²SCAN", "program": "dft", "known_error": "On oxides and halides in our tests, it missed measured formation enthalpies by 0.07 eV per atom and volumes by 1% on average. Its competing phases and elements may have used any of our builds. Put on one zero, their energies agreed within 0.13 meV per atom in nine of ten, but about one magnetic run in fifty ended in another state."}, "notes": ["The hull is built from a list of measured and predicted phases of these elements, in the same method. Most of those were relaxed by a learned potential and then loosely by DFT, which in a few left the potential's cell as it was.", "A label such as K1 counts that element's sites, in the structure's order.", "The formation energy is relative to bcc K, hcp Cd and O₂ molecules.", "Our list of phases has no other structure of this formula, so none was compared.", "The gap of an oxide of Zn, Cd, In or tetravalent Sn in r²SCAN is often half the real one."], "values": {"formation_energy_eV_per_atom": -1.223, "energy_above_hull_meV_per_atom": 59, "cohesive_energy_eV_per_atom": 2.87, "band_gap_eV": 1.56, "gap_is_direct": false, "least_direct_gap_eV": 1.58, "density_g_per_cm3": 3.18, "volume_Å3_per_atom": 21.68, "magnetic_order": "none", "dimensions_of_bonding": 3, "is_polar": true, "nearest_neighbours_Å": {"Cd–O": 2.03, "K–O": 2.55}, "neighbours": {"K1": "5 O (1 at 2.82, 2 at 2.89 and 2 at 3.45 Å), 1 K at 3.22 Å and 3 Cd (1 at 3.39, 1 at 3.43 and 1 at 3.53 Å)", "K2": "3 O (2 at 2.70 and 1 at 2.81 Å) [KO₃, with angles of 75 and 126°]", "K3": "4 O at 2.62 to 2.82 Å [KO₄, with angles of 77 to 130°]", "K4": "4 O at 2.55 to 2.67 Å [KO₄, with angles of 97 to 134°]", "Cd1": "3 O (2 at 2.03 and 1 at 2.28 Å, the nearest two 146° apart) [distorted CdO₃ trigonal plane]", "Cd2": "3 O (1 at 2.11 and 2 at 2.12 Å) [distorted CdO₃ trigonal plane]", "O1": "2 Cd at 2.11 and 2.28 Å (178° apart) and 4 K (1 at 2.81 and 3 at 2.82 Å)", "O2": "1 Cd at 2.12 Å and 5 K at 2.55 to 2.89 Å", "O3": "1 Cd at 2.03 Å and 5 K (4 at 2.58 to 2.77 and 1 at 3.45 Å)"}, "shortest_distances_of_other_pairs_Å": {"K–Cd": 3.24}, "lowest_mixture_of_other_formulas": [{"formula": "K2CdO2", "space_group": "Pbcn", "share_of_atoms": 0.577, "formation_energy_eV_per_atom": -1.298, "structure_is_from": "the Materials Project"}, {"formula": "K6CdO4", "space_group": "P6_3mc", "share_of_atoms": 0.423, "formation_energy_eV_per_atom": -1.262, "structure_is_from": "the Materials Project"}], "energy_above_that_mixture_meV_per_atom": 59}, "structure": {"cell": {"a": 6.81, "b": 12.227, "c": 6.863, "beta": 99.45}, "sites": [["K", "2a", 0, 0, 0], ["K", "2a", 0.3577, 0, 0.3712], ["K", "4b", 0.1451, 0.2711, 0.6593], ["K", "4b", 0.2177, 0.2694, 0.1546], ["Cd", "2a", 0.4571, 0, 0.8638], ["Cd", "2a", 0.9119, 0, 0.4781], ["O", "2a", 0.6968, 0, 0.6673], ["O", "4b", 0.0407, 0.1344, 0.3506], ["O", "4b", 0.395, 0.1587, 0.9139]], "relaxed_in": "r²SCAN", "before_relaxation": {"source": "a calculated one from the Open Quantum Materials Database", "space_group": "Cm", "cell": {"a": 6.88, "b": 11.968, "c": 6.81, "beta": 97.09}, "sites": [["K", "2a", 0, 0, 0], ["K", "2a", 0.3474, 0, 0.368], ["K", "4b", 0.1292, 0.2692, 0.6673], ["K", "4b", 0.2034, 0.2798, 0.162], ["Cd", "2a", 0.4428, 0, 0.8681], ["Cd", "2a", 0.9057, 0, 0.4852], ["O", "2a", 0.6905, 0, 0.6818], ["O", "4b", 0.036, 0.1378, 0.3543], ["O", "4b", 0.3735, 0.1627, 0.9236]]}}, "notes_on_the_results": {"notes": ["DFT reaches this structure both by itself and after a learned potential has taken the relaxation's first steps. No distortion of lower symmetry was looked for, except any that an order of spins or orbitals brings, so the crystal may be unstable against one.", "Through its 3 O, each Cd shares a corner with 1 Cd (Cd–O–Cd 178°). That count leaves out K.", "No moments survive from a start with parallel spins.", "The band gap is indirect, from a point near k = (0.25, 0, −0.35) to Γ. The least direct gap lies at Γ. Here k is in the reciprocal axes of the conventional cell."]}, "run_times": {"relaxation_and_ground_state": ["The learned potential PET-MAD, first guess at the structure, which DFT may not use (13 atoms): 11 s on 4 vCPUs (AMD EPYC).", "r²SCAN single point, 3 runs (13 atoms): from 30 s (36 k-points, spin-polarised) to 42 s (144 k-points) on 4 vCPUs (Intel Xeon), summing to 1.8 min.", "r²SCAN relaxation, 2 runs (13 atoms): 24 s (3×3×3 k-mesh, 4 steps) and 43 s (36 k-points, 6 steps) on 4 vCPUs (Intel Xeon).", "r²SCAN single point with band energies (13 atoms, 36 k-points, bands at 65 k-points): 28 s on 16 vCPUs (Intel Xeon).", "r²SCAN single point with band energies (13 atoms, 36 k-points, bands at 16 k-points): 23 s on 4 vCPUs (Intel Xeon).", "Together these used 22 vCPU-minutes."]}}